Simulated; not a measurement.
{"formula": "Li3InPu3S8", "space_group": "R-3m", "property": "magnetic ground state among collinear orders", "method": {"name": "r²SCAN", "program": "dft", "known_error": "On compounds of Ce, Yb and the actinides in our tests, it told rightly whether a magnet has a net moment or is an antiferromagnet in 29 of 41, and gave moments to 30 of 43 that have no magnetic order."}, "notes": ["The moments are spins alone, and a site's is that within a sphere whose radius is about 0.4 of its atom's shortest bond.", "A label such as S1 counts that element's sites, in the structure's order.", "The values with spin–orbit coupling rest on a further run, with no atom moved and the spins started along c. All the others leave it out. A small change in an actinide's spin doesn't show that the coupling matters little.", "The polarisation is averaged over about 0.1 eV.", "A partly filled 5f shell has several states in r²SCAN, and a calculation can end in one that is up to 0.1 eV per atom above the lowest, with another gap and another ranking of the magnetic orders.", "The moments on plutonium are the spins alone, without the orbital moment, which opposes the spin and is usually as large or larger. The real moments on plutonium, and their order, may be quite different, or they may vanish. With five 5f electrons plutonium's real moment is about 1 μB at most, and with six it is zero, so a larger spin here doesn't mean a larger real moment.", "r²SCAN can give a metal moments that are too large, or that the real one lacks, and can choose the wrong order."], "caution": "Some of these results are doubtful; see the notes after them.", "structure": {"cell": {"a": 7.905, "c": 18.396}, "sites": [["Li", "9d", 0.5, 0, 0.5], ["In", "3a", 0, 0, 0], ["Pu", "9e", 0.5, 0, 0], ["S", "6c", 0, 0, 0.2489], ["S", "18h", 0.16, 0.84, 0.0808]], "relaxed_in": "r²SCAN", "starting_structure": "a calculated one from the Alexandria database"}, "values": {"magnetic_order": "ferromagnetic", "kind_of_order_is_decided_in_this_method": false, "net_moment_μB_per_formula_unit": 14.0, "magnetisation_T": 0.49, "site_moments_μB": {"Pu": 4.5, "S1": -0.08, "S2": -0.06}, "spin_polarisation_at_fermi_level_percent": 100, "whole_band_gap_of_the_insulating_spin_eV": 2.13, "with_spin_orbit": {"sizes_of_spin_moments_μB": {"Pu": 4.32}, "net_spin_moment_μB_per_formula_unit": 13.56}, "without_it_on_the_same_k_points": {"sizes_of_spin_moments_μB": {"Pu": 4.5}, "net_spin_moment_μB_per_formula_unit": 14.0}, "list_of_orders": [{"order": "parallel spins", "energy_meV_per_magnetic_atom": 0}, {"order": "spins opposed in none of the Pu–Pu pairs at 3.95 Å and all at 6.54 Å", "energy_meV_per_magnetic_atom": 1.1}, {"order": "spins opposed in 1/3 of the Pu–Pu pairs at 3.95 Å and 1/3 at 6.54 Å", "energy_meV_per_magnetic_atom": 25}, {"order": "spins opposed in 1/3 of the Pu–Pu pairs at 3.95 Å and 1/6 at 6.54 Å", "energy_meV_per_magnetic_atom": 45}]}, "ground_state": {"method": "r²SCAN", "program": "dft", "energy_above_hull_meV_per_atom": 44}, "notes_on_the_results": {"notes": ["By their coarse meshes of k-points, the list's energies can be several meV off.", "The magnetic order is undecided, since the lowest states are too close to rank with confidence. One of them has opposed spins and no net moment, and the values are for another.", "This is the lowest state found from eight collinear starts. The list's distances and energies, per Pu, are from rougher runs with fewer k-points, on the structure relaxed from parallel spins. With the full k-points, and relaxed only where that promised a gain, the best other state lies 1.2 meV per Pu higher. The list leaves out further states, from +47 up.", "The ground state's Fermi level lies less than 0.1 eV below a gap of about 0.3 eV, with 1 hole between them for every 15 atoms. It is a half-metal, with its gap in the minority spin. r²SCAN puts the filled 5f levels of plutonium too high and the empty ones too low, which can close a gap, and then makes its magnetic order and spin polarisation unreliable."]}}